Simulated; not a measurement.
{"formula": "TiCoPdGa", "space_group": "F-43m", "property": "plasma frequency and Fermi velocity", "method": {"name": "r²SCAN", "program": "The DFT code and BoltzTraP2 26.3.1", "known_error": "In our tests on 28 metals, its plasma frequencies missed the measured ones by 13% in the median and were mostly too high, most of all in the magnets Fe and FeSn, at 1.7 and 2.6 times the measured."}, "notes": ["BoltzTraP2 interpolated the bands from 180 irreducible k-points. The sums over the Fermi surface are at 300 K, without spin–orbit coupling. The plasma frequency is Drude's, unscreened. All electrons are taken to have one mean free path λ, which isn't calculated. Correlations that make electrons heavier are left out.", "These are the figures of the magnetic order that is given, and can change much with that order.", "The remaining notes are on the crystal's structure and ground state.", "r²SCAN puts the magnetic metals Cr, Fe and Co too low in energy beside many of their compounds, so one that has been made can seem unstable, most of all where that element is among its competing phases."], "caution": "The crystal's structure or ground state is in some doubt; see the notes after the results.", "structure": {"cell": {"a": 6.053}, "sites": [["Ti", "4a", 0, 0, 0], ["Co", "4c", 0.25, 0.25, 0.25], ["Pd", "4d", 0.75, 0.75, 0.75], ["Ga", "4b", 0.5, 0.5, 0.5]], "relaxed_in": "r²SCAN", "starting_structure": "a calculated one from the Alexandria database"}, "values": {"plasma_frequency_eV": 3.1, "rms_fermi_velocity_1e5_m_per_s": 3.68, "resistivity_times_mean_free_path_1e-16_ohm_m2": 19.1}, "ground_state": {"method": "r²SCAN", "program": "dft", "energy_above_hull_meV_per_atom": 37, "magnetic_order": "antiferromagnetic"}, "notes_on_the_results": {"notes": ["On their own k-mesh, these sums have 0.38 states per eV and atom at the Fermi level.", "The remaining notes are on the crystal's structure and ground state.", "The crystal's relaxation moved far from the starting structure.", "The crystal's relaxation began in space group I-4m2 with 4 atoms in the primitive cell, and ended within 0.03 Å of the higher symmetry of space group F-43m.", "Only some starts reach its moments, and DFT often gives such a metal moments that the real one lacks, so this one's may not be real.", "In its magnetic order, a distortion strains the crystal by up to 0.3%, which is averaged out in the structure that is given."]}, "run_times": {"this_property": ["r²SCAN single point with band energies, 3 runs (8 atoms, 768 k-points, spin-polarised): from 16 s (bands at 75 k-points) to 25 s (bands at 320 k-points) on 16 vCPUs (AMD EPYC), summing to 63 s.", "BoltzTraP2, band interpolation and Boltzmann transport, 2 runs (8 atoms, 10 bands): 3 s (180 irreducible k-points) and 4 s (75 irreducible k-points) on 4 vCPUs (Intel Xeon).", "Together these used 17 vCPU-minutes."]}}